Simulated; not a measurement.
{"formula": "AgInHfS4", "space_group": "Imma", "property": "large polarons", "method": {"name": "r²SCAN, by Fröhlich's model and Feynman's solution of it, from the band masses, the Born charges and the vibrations at Γ", "program": "dft", "known_error": "In our tests on six simple semiconductors and halides, the electrons' coupling lay within 20% of the value that follows from measurements in five (listed by Devreese, arXiv:cond-mat/0004497) and was half of it in CuCl (whose measured phonon we took from memory), and holes, edges of d or f bands and compounds of Pb, Bi or Po weren't tested."}, "notes": ["Spin–orbit coupling is left out. Where an edge is made of the levels of In or Hf, other than s levels, it can change that carrier's mass severalfold, and the other values change with the mass.", "Masses are in electron masses, at the polar phonons' energy from each band edge, and α is the Fröhlich coupling. The model leaves out short-range forces, which can trap a carrier whatever its α.", "Here k is in the reciprocal vectors of the cell that is given.", "The remaining notes are on the crystal's structure and ground state.", "r²SCAN puts Cu's and Ag's filled d levels too high, so such a compound's gap is typically 0.6 to 1.1 eV too narrow, and can close."], "caution": "Some of these results are doubtful; see the notes after them.", "structure": {"cell": {"a": 7.488, "b": 7.605, "c": 11.055}, "sites": [["Ag", "4e", 0, 0.25, 0.6219], ["In", "4a", 0, 0, 0], ["Hf", "4c", 0.25, 0.25, 0.25], ["S", "8h", 0, 0.0212, 0.2471], ["S", "8i", 0.2347, 0.25, 0.0169]], "relaxed_in": "r²SCAN", "starting_structure": "a calculated one from the Alexandria database"}, "values": {"electron_frohlich_coupling": 1.1, "electron_polaron_binding_meV": 33, "electron_polaron_mass_m_e": 0.46, "hole_frohlich_coupling": 1.43, "hole_polaron_binding_meV": 42, "hole_polaron_mass_m_e": 0.77, "mean_longitudinal_polar_phonon_meV": 29}, "ground_state": {"method": "r²SCAN", "program": "dft", "energy_above_hull_meV_per_atom": 17, "magnetic_order": "none"}, "notes_on_the_results": {"notes": ["ε∞ is 7.71 and ε₀ is 21.1, and 1/ε∞ − 1/ε₀, as a mean over directions, is 0.0815. The longitudinal polar modes that screen most lie between 17 and 40 meV.", "Electrons, at Γ: the conductivity mass is 0.38, and α uses ⟨√m⟩² = 0.37. Summed over the polar modes, α is 1.10, and with a mean phonon of 29 meV the length √(ħ/2mω) is 18.9 Å. The polaron is bound by 32.5 meV, and its mass is 0.46.", "Holes, at Γ: the conductivity mass is 0.54, and α uses ⟨√m⟩² = 0.62. Summed over the polar modes, α is 1.43, and with a mean phonon of 29 meV the length √(ħ/2mω) is 14.6 Å. The polaron is bound by 41.7 meV, and its mass is 0.77. With the band's anisotropy, the coupling adds to the polaron's mass, to first order, as α = 1.95 would in a round band. By direction and band, the masses run from about 0.17 to 2.3 or more, so one mass stands for them only roughly. Another valley at the zone-boundary point k = (0, 0.5, 0.5), 0.12 eV further from the gap, is left out.", "Each band within 0.12 eV of an edge is calculated out to 0.4 Å⁻¹ from it, and interpolated smoothly between the calculated directions. The conductivity mass is from the carriers' mean squared speed in those bands, by Boltzmann's weights. Their kT is set to two fifths of the phonons' energy, so that a parabolic band's current would be carried at that energy.", "For the coupling and the range of masses, a band is taken as a parabola in each direction, which understates α and the polaron's mass where it flattens further out. Where it doesn't reach the phonons' energy, the parabola is fitted where it comes nearest to that, and is rough. In the coupling, a split-off band counts by its Boltzmann factor at 300 K, or is left out if it's over 0.04 eV away and flat in some direction. A polaron's mass is the conductivity mass times the factor that Feynman's whole solution gives for the ellipsoid that best fits its band.", "With so narrow a calculated gap, ε∞ and a light band's mass can be far off, and the polarons' values with them."]}, "run_times": {"this_property": ["r²SCAN DFPT Γ-point phonons, permittivity and Born charges with their ground state (14 atoms, 72 k-points, 6×6×6 k-mesh for the density and further k-points of its own for the field's response): 3.5 min on 16 vCPUs (Intel Xeon).", "r²SCAN single point with band energies (14 atoms, 72 k-points, bands at 56 k-points): 11 s on 16 vCPUs (Intel Xeon).", "r²SCAN single point with band energies, 3 runs (14 atoms, 72 k-points): from 22 s (bands at 17 k-points) to 24 s (bands at 18 k-points) on 4 vCPUs (Intel Xeon), summing to 68 s.", "Together these used 64 vCPU-minutes."]}}